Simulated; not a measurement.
{"formula": "BaBi2O4", "space_group": "C2/m", "property": "point defect", "of": {"defect": "interstitial Bi"}, "method": {"name": "HSE06 supercell at one k-point, with the atoms held where r²SCAN+rVV10 left them after a search in PBEsol, and corrected for its size", "program": "VASP 6.6.1, with our DFT code for the band gap and the permittivities, and pydefect 0.10.1 for the correction", "known_error": "This sort of defect wasn't checked systematically, but donors' levels deeper than 0.1 eV were 0.3 eV from measured ones on average, and anion vacancies' 0.5 eV."}, "notes": ["Charges from +5 to +1 were calculated, in a supercell of 56 atoms whose images lie 10.7 Å apart. There, at one mean-value k-point, away from Γ, VASP relaxed 19 defect structures with PBEsol, and then, with r²SCAN+rVV10, the best at each charge that the defect held. A relaxation stops, often at its first step in the second functional, once it is predicted to gain under 4 meV more in the first or 8 meV in the second, and that gain is counted. One that runs out of steps may have up to 50 meV left. The size correction (after Kumagai and Oba) uses a static permittivity of 9 to 38 by axis.", "Only its likeliest places were calculated, so a lower one may have been missed. Only the nearest neighbours are listed, so longer bonds may be left out.", "In such a compound of Bi, HSE06's gap may be too wide as well as too narrow, and the levels' depths err with it.", "The remaining notes are on the crystal's structure and ground state.", "Without spin–orbit coupling, a wide gap in r²SCAN+rVV10 of an oxide of Bi is typically within about 10% of the measured edge of absorption.", "With spin–orbit coupling a gap in r²SCAN+rVV10 is usually too narrow, so it needn't be nearer the real one than the gap without."], "caution": "Some of these results are doubtful; see the notes after them.", "structure": {"cell": {"a": 19.614, "b": 4.425, "c": 6.076, "beta": 91.65}, "sites": [["Ba", "4i", 0.232, 0, 0.2672], ["Bi", "4i", 0.0993, 0, 0.8142], ["Bi", "4i", 0.4296, 0, 0.736], ["O", "4i", 0.0843, 0, 0.165], ["O", "4i", 0.2022, 0, 0.8403], ["O", "4i", 0.3367, 0, 0.5785], ["O", "4i", 0.4033, 0, 0.0739]], "relaxed_in": "r²SCAN+rVV10", "starting_structure": "a calculated one, made by putting other elements into a structure from the Materials Project or the Crystallography Open Database and relaxing it with the learned potential PET-OMat"}, "values": {"host_band_gap_eV": 3.72, "stable_charges": null, "transition_levels": [{"charges": "+5/+3", "above_valence_band_eV": null, "below_conduction_band_eV": null}, {"charges": "+3/+1", "above_valence_band_eV": 2.19, "below_conduction_band_eV": 1.53}, {"charges": "+1/0", "above_valence_band_eV": null, "below_conduction_band_eV": null}]}, "ground_state": {"method": "r²SCAN+rVV10", "program": "our DFT code", "energy_above_hull_meV_per_atom": 0, "magnetic_order": "none"}, "notes_on_the_results": {"notes": ["VASP then ran HSE06 on five of the defect's structures and on the perfect cell, with the atoms held. Those are the states that were stable in r²SCAN or might become so, and the hybrid hasn't tested any other charge. The valence-band top is the perfect cell's highest level, moved by r²SCAN's step from its k-point to the true top, and the gap of 3.7 eV is HSE06's by our DFT code. These values leave out spin–orbit coupling, which narrows the ground state's gap by 0.16 eV.", "The study in r²SCAN has these doubts. At a charge of +5, but for the move of the valence-band top to HSE06's, holes are bound hardly more deeply than in the perfect crystal, if at all, and may lie on the host. So that charge isn't counted. Whether a charge more positive than +3 is stable isn't known, since that turns on an energy that this method can't give. No charge more negative than +1 was calculated. The defect may rearrange again to take more carriers, so which of those are stable isn't known. The hybrid ran only on its structures, so a level beside a charge of +5 and 0 isn't settled here either.", "As the Fermi level rises through the gap, the defect's charge seems to go from +5 to +3, then +1, then 0. (+5/+3) isn't settled, and came out 0.21 eV above the valence-band top and 3.51 eV below the conduction-band bottom. It takes more than one electron at once, but there the charge +4 lies 0.06 eV higher, so near that a negative U isn't shown. (+3/+1) lies 2.19 eV above the valence-band top and 1.53 eV below the conduction-band bottom. It takes more than one electron at once (negative U), and there the charge +2 lies 0.44 eV higher. (+1/0) isn't settled: at a charge of 0, its electron might trap itself in so polar a crystal, and no distortion that would trap it was calculated. It isn't known whether the defect can turn negative.", "Counting from the valence-band top, the study from r²SCAN+rVV10's energies, in the same gap, has (+5/+3) at 0.30 eV; (+3/+1) at 2.18 eV; (+1/0) not settled. Not all of that study's levels are settled.", "At a charge of +3, it has 5 O at 2.16 to 2.34 Å, and one Ba atom has moved 1.2 Å away from it. At a charge of +1, it has 4 O at 2.26 to 2.52 Å, and one Ba atom has moved 1.0 Å away from it. At a charge of +5, it has 5 O at 2.04 to 2.12 Å, and one Ba atom has moved 0.9 Å away from it.", "At a charge of +5 and +3 at least one starting structure didn't settle, or rearranged the whole cell, and is left out. That near the valence-band top, and at so high a charge, (+5/+3) may not lie in the gap at all, given the error of the correction for the cell's size. At a charge of +5 the correction for the cell's size is 4.0 eV. It takes the charge as a point, and hasn't been tested here at so high a charge, so what rests on that state is less sure than usual.", "The remaining notes are on the crystal's structure and ground state.", "The crystal's relaxation moved far from the starting structure."]}, "run_times": {"this_property": ["Our DFT code, r²SCAN single point (14 atoms, 36 k-points): 8 s on 4 vCPUs (AMD EPYC 9R45).", "Our DFT code, r²SCAN single point (14 atoms, 144 k-points): 12 s on 16 vCPUs (AMD EPYC).", "Our DFT code, r²SCAN single point with band energies, 4 runs (14 atoms): from 13 s (100 k-points, bands at 4 k-points) to 29 s (36 k-points, bands at 90 k-points) on 4 vCPUs (Intel Xeon), summing to 86 s.", "Our DFT code, HSE06 single point with band energies (14 atoms, 25 k-points, bands at 6 k-points): 93 s on 16 vCPUs (AMD EPYC).", "Our DFT code, r²SCAN DFPT Γ-point phonons, permittivity and Born charges with their ground state (14 atoms, 36 k-points, further k-points of its own for the field's response): 1.7 min on 4 vCPUs (Intel Xeon 6975P-C).", "pydefect, finite-size charge corrections, 30 runs: 1 to 4 s each on 4 vCPUs (AMD EPYC), summing to 73 s.", "Its runs, timed or not, include those on the perfect crystal, and the semilocal search for the defect's structures."]}}